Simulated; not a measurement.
{"formula": "CdSeO4", "space_group": "Pmn2_1", "property": "infrared spectrum", "method": {"name": "r²SCAN, from the harmonic vibrations at Γ and the Born charges", "program": "dft", "known_error": "In our tests of r²SCAN on 200 measured infrared and Raman lines of 41 crystals, half of the frequencies were within 1.6% and nine in ten within 7%, soft ones worst, but no intensity was compared with a measurement."}, "notes": ["By symmetry, the optical modes are 7A2, seen in Raman spectra alone; and 10A1 + 6B1 + 10B2, seen in both Raman and infrared spectra.", "Only a few kinds of bond are examined in naming a mode's motion, so it may also stretch others.", "The lines are at their harmonic, transverse frequencies. Stability away from Γ wasn't calculated. Intensities are areas, averaged over directions and for a mole of the formula as it's written. A relative one has the largest as 100, and is null where symmetry forbids the line. Brackets give the direction of the field that is absorbed. Only the main shares of the kinetic energy are given.", "The remaining notes are on the crystal's structure and ground state.", "The gap in r²SCAN is typically 20 to 30% too narrow, by our tests."], "values": {"infrared_active_lines": 26, "strongest_line_cm-1": 798, "its_intensity_km_per_mol": 651, "total_intensity_km_per_mol": 2636, "highest_polar_longitudinal_frequency_cm-1": 949, "lines": [{"frequency_cm-1": 65, "symmetry": "A2", "relative_intensity": null, "raman_active": true, "kinetic_energy": "Cd 63%, Se 21%, O 16%"}, {"frequency_cm-1": 68, "symmetry": "A1 (∥ c)", "relative_intensity": 0, "raman_active": true, "kinetic_energy": "Cd 74%, Se 15%"}, {"frequency_cm-1": 83, "symmetry": "B2 (∥ b)", "relative_intensity": 0, "raman_active": true, "kinetic_energy": "Cd 67%, Se 20%"}, {"frequency_cm-1": 112, "symmetry": "B1 (∥ a)", "relative_intensity": 11, "raman_active": true, "kinetic_energy": "O 45%, Cd 41%"}, {"frequency_cm-1": 120, "symmetry": "A1 (∥ c)", "relative_intensity": 3, "raman_active": true, "kinetic_energy": "Se 37%, O 34%, Cd 29%", "motion": "shifts SeO₄ groups"}, {"frequency_cm-1": 124, "symmetry": "A2", "relative_intensity": null, "raman_active": true, "kinetic_energy": "O 87%", "motion": "turns SeO₄ groups"}, {"frequency_cm-1": 133, "symmetry": "B2 (∥ b)", "relative_intensity": 16, "raman_active": true, "kinetic_energy": "Cd 53%, O 30%, Se 17%"}, {"frequency_cm-1": 139, "symmetry": "A1 (∥ c)", "relative_intensity": 6, "raman_active": true, "kinetic_energy": "O 47%, Cd 35%, Se 18%"}, {"frequency_cm-1": 142, "symmetry": "B2 (∥ b)", "relative_intensity": 0, "raman_active": true, "kinetic_energy": "O 51%, Se 34%, Cd 15%", "motion": "shifts SeO₄ groups"}, {"frequency_cm-1": 150, "symmetry": "A2", "relative_intensity": null, "raman_active": true, "kinetic_energy": "O 76%, Se 20%", "motion": "turns SeO₄ groups"}, {"frequency_cm-1": 174, "symmetry": "B1 (∥ a)", "relative_intensity": 0, "raman_active": true, "kinetic_energy": "O 100%", "motion": "turns SeO₄ groups"}, {"frequency_cm-1": 222, "symmetry": "A2", "relative_intensity": null, "raman_active": true, "kinetic_energy": "O 66%, Cd 25%", "motion": "stretches Cd–O"}, {"frequency_cm-1": 250, "symmetry": "B1 (∥ a)", "relative_intensity": 2, "raman_active": true, "kinetic_energy": "O 80%", "motion": "turns SeO₄ groups"}, {"frequency_cm-1": 254, "symmetry": "A1 (∥ c)", "relative_intensity": 4, "raman_active": true, "kinetic_energy": "O 67%, Cd 17%, Se 16%", "motion": "turns SeO₄ groups"}, {"frequency_cm-1": 258, "symmetry": "B2 (∥ b)", "relative_intensity": 4, "raman_active": true, "kinetic_energy": "O 69%, Cd 20%", "motion": "turns SeO₄ groups"}, {"frequency_cm-1": 318, "symmetry": "A2", "relative_intensity": null, "raman_active": true, "kinetic_energy": "O 94%", "motion": "bends SeO₄ groups"}, {"frequency_cm-1": 319, "symmetry": "B1 (∥ a)", "relative_intensity": 0, "raman_active": true, "kinetic_energy": "O 82%", "motion": "bends SeO₄ groups"}, {"frequency_cm-1": 370, "symmetry": "A1 (∥ c)", "relative_intensity": 8, "raman_active": true, "kinetic_energy": "O 88%", "motion": "bends SeO₄ groups"}, {"frequency_cm-1": 371, "symmetry": "B1 (∥ a)", "relative_intensity": 28, "raman_active": true, "kinetic_energy": "O 86%", "motion": "bends SeO₄ groups"}, {"frequency_cm-1": 372, "symmetry": "B2 (∥ b)", "relative_intensity": 17, "raman_active": true, "kinetic_energy": "O 82%, Se 18%", "motion": "bends SeO₄ groups"}, {"frequency_cm-1": 395, "symmetry": "A2", "relative_intensity": null, "raman_active": true, "kinetic_energy": "O 82%, Se 17%", "motion": "bends SeO₄ groups"}, {"frequency_cm-1": 404, "symmetry": "A1 (∥ c)", "relative_intensity": 6, "raman_active": true, "kinetic_energy": "O 91%", "motion": "bends SeO₄ groups"}, {"frequency_cm-1": 409, "symmetry": "B2 (∥ b)", "relative_intensity": 6, "raman_active": true, "kinetic_energy": "O 92%", "motion": "bends SeO₄ groups"}, {"frequency_cm-1": 472, "symmetry": "A1 (∥ c)", "relative_intensity": 26, "raman_active": true, "kinetic_energy": "O 77%, Se 22%", "motion": "bends SeO₄ groups"}, {"frequency_cm-1": 484, "symmetry": "B2 (∥ b)", "relative_intensity": 10, "raman_active": true, "kinetic_energy": "O 78%, Se 21%", "motion": "bends SeO₄ groups"}, {"frequency_cm-1": 798, "symmetry": "B1 (∥ a)", "relative_intensity": 100, "raman_active": true, "kinetic_energy": "O 81%, Se 19%", "motion": "stretches Se–O antisymmetrically"}, {"frequency_cm-1": 831, "symmetry": "A1 (∥ c)", "relative_intensity": 9, "raman_active": true, "kinetic_energy": "O 90%", "motion": "stretches Se–O"}, {"frequency_cm-1": 832, "symmetry": "A2", "relative_intensity": null, "raman_active": true, "kinetic_energy": "O 80%, Se 20%", "motion": "stretches Se–O antisymmetrically"}, {"frequency_cm-1": 837, "symmetry": "B2 (∥ b)", "relative_intensity": 14, "raman_active": true, "kinetic_energy": "O 97%", "motion": "stretches Se–O"}, {"frequency_cm-1": 861, "symmetry": "A1 (∥ c)", "relative_intensity": 47, "raman_active": true, "kinetic_energy": "O 87%", "motion": "stretches Se–O"}, {"frequency_cm-1": 880, "symmetry": "B2 (∥ b)", "relative_intensity": 0, "raman_active": true, "kinetic_energy": "O 80%, Se 20%", "motion": "stretches Se–O antisymmetrically"}, {"frequency_cm-1": 885, "symmetry": "A1 (∥ c)", "relative_intensity": 19, "raman_active": true, "kinetic_energy": "O 84%, Se 16%", "motion": "stretches Se–O antisymmetrically"}, {"frequency_cm-1": 895, "symmetry": "B2 (∥ b)", "relative_intensity": 68, "raman_active": true, "kinetic_energy": "O 83%, Se 17%", "motion": "stretches Se–O antisymmetrically"}]}, "structure": {"cell": {"a": 6.602, "b": 4.948, "c": 4.968}, "sites": [["Cd", "2a", 0, 0.1024, 0], ["Se", "2a", 0, 0.653, 0.4604], ["O", "2a", 0, 0.3308, 0.3901], ["O", "2a", 0, 0.6895, 0.7883], ["O", "4b", 0.1958, 0.8082, 0.3179]], "relaxed_in": "r²SCAN", "starting_structure": "a calculated one from the Materials Cloud three-dimensional crystals database, as copied in the data set Massive Atomic Diversity"}, "ground_state": {"method": "r²SCAN", "program": "dft", "energy_above_hull_meV_per_atom": 8, "magnetic_order": "none"}, "notes_on_the_results": {"notes": ["The Born charges, as means over directions and each element's atoms, are 2.63 for Cd, 3.53 for Se and −1.54 for O. A line's dipole needn't follow from the mean Born charges, since their principal values run from −2.38 to −0.92 for O.", "The remaining notes are on the crystal's structure and ground state.", "The crystal lies 8 meV per atom above another structure of this formula, one from the Materials Project in space group Cmcm."]}, "run_times": {"this_property": ["r²SCAN DFPT Γ-point phonons, permittivity and Born charges with their ground state (12 atoms, 72 k-points, further k-points of its own for the field's response): 43 s on 16 vCPUs (AMD EPYC)."]}}